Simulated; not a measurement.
{"formula": "InCrO3", "space_group": "Pnma", "property": "electronic permittivity and Born charges", "method": {"name": "HSE06 perturbation theory, with the ions held, on the structure from r²SCAN+U (U = 1 eV on Cr), in its magnetic order", "program": "dft", "known_error": "In our tests of HSE06 on 15 magnetic insulators, beside four in which it gave no value or didn't finish, the electronic permittivity was typically 6% from the measured one, and no crystal's mean error was much over 10%, except in two compounds of Eu, whose values were 20 and 51% too high."}, "notes": ["The indices and the reflectance, at normal incidence, hold well below the gap and above the vibrations, and the polarisability is by Clausius and Mossotti's relation. A single permittivity is a mean over directions, and the single index and the reflectance follow from the mean electronic permittivity. The principal indices are listed lowest first, and the birefringence is their spread.", "Tensors have x along a and y in the plane of a and b, and a Born tensor is that of the atom at its site's listed position, with a row for each direction of the field. An element's sites are numbered in the structure's order.", "The structure's stability wasn't tested in HSE06.", "The remaining notes are on the crystal's structure and ground state.", "In our tests on oxides, the gap in r²SCAN with a U missed measured ones by 0.5 eV on average, and was about as often too wide as too narrow.", "r²SCAN+U can choose the wrong magnetic order, or give one to a crystal that really has none."], "caution": "Some of these results are doubtful; see the notes after them.", "values": {"electronic_permittivity": 4.93, "refractive_index": 2.22, "principal_refractive_indices": [2.206, 2.221, 2.235], "birefringence": 0.029, "reflectance_below_the_gap": 0.144, "electronic_polarisability_Å3_per_formula_unit": 7.12, "electronic_permittivity_tensor": [[4.99, 0, 0], [0, 4.87, 0], [0, 0, 4.93]], "born_charges_e": [{"site": "In", "mean": 3.58, "tensor": [[3.62, 0, -0.02], [0, 3.52, 0], [0.12, 0, 3.6]]}, {"site": "Cr", "mean": 3.37, "tensor": [[3.49, -0.24, 0.05], [-0.23, 3.31, 0.06], [0.2, 0.27, 3.3]]}, {"site": "O1", "mean": -2.26, "tensor": [[-1.77, 0, -0.27], [0, -2.99, 0], [-0.2, 0, -2.01]]}, {"site": "O2", "mean": -2.34, "tensor": [[-2.67, 0.08, 0.66], [0.07, -1.92, -0.07], [0.58, -0.1, -2.44]]}]}, "structure": {"cell": {"a": 5.37, "b": 7.573, "c": 5.172}, "sites": [["In", "4c", 0.0612, 0.25, 0.4794], ["Cr", "4a", 0, 0, 0], ["O", "4c", 0.4415, 0.25, 0.6255], ["O", "8d", 0.1955, 0.5666, 0.6919]], "relaxed_in": "r²SCAN+U (U = 1 eV on Cr)", "starting_structure": "a calculated one from the Materials Project"}, "ground_state": {"method": "r²SCAN+U", "program": "dft", "energy_above_hull_meV_per_atom": 39, "magnetic_order": "antiferromagnetic"}, "notes_on_the_results": {"notes": ["The field's k-mesh was a little too coarse. So HSE06's response is corrected by half of the change that PBEsol+U shows from that mesh to a converged one, since HSE06's electronic permittivity changed by about that share in our tests. Uncorrected, the mean electronic permittivity is 4.87."]}, "run_times": {"this_property": ["HSE06 single point (20 atoms, 24 k-points, spin-polarised): 24 s on 16 vCPUs (AMD EPYC).", "HSE06 DFPT permittivity and Born charges with their ground state (20 atoms, 24 k-points, spin-polarised): 17 min on 32 vCPUs (AMD EPYC).", "PBEsol+U single point (20 atoms, 54 k-points, spin-polarised): 17 s on 4 vCPUs (AMD EPYC).", "PBEsol+U single point (20 atoms, 200 k-points, spin-polarised): 14 s on 16 vCPUs (AMD EPYC).", "PBEsol+U single point with band energies, 3 runs (20 atoms, 200 k-points, spin-polarised): from 12 s (bands at 10 k-points) to 24 s (bands at 101 k-points) on 16 vCPUs (AMD EPYC), summing to 51 s.", "PBEsol+U DFPT permittivity and Born charges with their ground state, 2 runs (20 atoms, spin-polarised): 71 s (24 k-points) and 4.4 min (72 k-points, 384-point k-mesh for the field's response in a reduced basis) on 16 vCPUs (AMD EPYC).", "Together these used 11 vCPU-hours."]}}